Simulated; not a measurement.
{"formula": "SrNp(PO4)2", "space_group": "Cmce", "property": "Bader charges", "method": {"name": "r²SCAN+U (U = 1 eV on Np), with Bader's analysis of the density", "program": "our DFT code", "known_error": "In our tests on over 100 crystals, our DFT code's and VASP's mean charges of an element differed by 0.01 e in the median, and by about 0.3 e at most, in perchlorates, where our DFT code's match a calculation with all the electrons."}, "notes": ["Sites are numbered by element in the order of the structure's list, and are given only where an element's atoms differ by 0.05 e or more.", "A Bader charge is not an oxidation state: in a salt it's usually smaller, and in an alloy it also counts how the atoms share the space.", "Our own script averages the atoms' charges, and gives any maximum of the density on a bond between two like atoms of a non-metal or metalloid to those atoms.", "The values leave out spin–orbit coupling.", "The remaining notes are on the crystal's structure and ground state.", "The ground state's moments on neptunium are the spins alone, without the orbital moments that spin–orbit coupling brings. The real moments on neptunium, and their order, may be quite different, or they may vanish.", "With spin–orbit coupling a gap in r²SCAN+U is usually too narrow, so it needn't be nearer the real one than the gap without.", "r²SCAN+U can choose the wrong magnetic order, or give one to a crystal that really has none."], "caution": "The crystal's structure or ground state is in some doubt; see the notes after the results.", "structure": {"cell": {"a": 10.535, "b": 8.965, "c": 13.306}, "sites": [["Sr", "8e", 0.25, 0.0186, 0.25], ["Np", "8f", 0, 0.2276, 0.0925], ["P", "8d", 0.2736, 0, 0], ["P", "8f", 0, 0.1805, 0.8179], ["O", "8f", 0, 0.0086, 0.8132], ["O", "8f", 0, 0.2355, 0.9263], ["O", "16g", 0.116, 0.2368, 0.7583], ["O", "16g", 0.143, 0.0818, 0.5775], ["O", "16g", 0.1906, 0.1051, 0.0633]], "relaxed_in": "r²SCAN+U (U = 1 eV on Np)", "starting_structure": "a calculated one from the Materials Project"}, "values": {"mean_charges_e": {"Sr": 1.7, "Np": 2.76, "P": 3.88, "O": -1.53}, "charges_of_unlike_sites_e": {"O1": -1.56, "O2": -1.5, "O3": -1.54, "O4": -1.51, "O5": -1.53}, "mean_basin_volumes_Å3": {"Sr": 16.2, "Np": 15.7, "P": 2.8, "O": 14.9}}, "ground_state": {"method": "r²SCAN+U", "program": "our DFT code", "energy_above_hull_meV_per_atom": 0, "magnetic_order": "ferromagnetic", "kind_of_order_is_decided_in_this_method": false}, "notes_on_the_results": {"notes": ["The remaining notes are on the crystal's structure and ground state.", "The magnetic order is undecided, since the lowest states are too close to rank with confidence.", "The gap depends on the order: in r²SCAN+U and on the same k-points, another state, with opposed spins and no net moment, has a gap that is 0.09 eV wider.", "An order of the f orbitals shifts atoms by up to 0.03 Å, which is averaged out in the structure that is given.", "The ground state's band edges weren't searched for again with spin–orbit coupling, so its gap with that may be too wide."]}, "run_times": {"this_property": ["Our DFT code, r²SCAN+U single point with Bader charges (48 atoms, 72 k-points, spin-polarised): 6.4 min on 16 vCPUs (AMD EPYC)."]}}